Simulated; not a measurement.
{"formula": "MgZn2O3", "space_group": "Cc", "property": "band gap under pressure", "method": {"name": "r²SCAN, from cells of slightly less and more volume with the shape and atoms relaxed, at 0 K", "program": "dft", "known_error": "In our tests of r²SCAN on nine mostly stiff crystals without moments, the gap's dE/d ln V was on average 1.0 eV from the measured one and its dE/dP 7 meV per GPa, though a soft crystal's error per GPa can be many times that."}, "notes": ["The remaining notes are on the crystal's structure and ground state.", "The gap of an oxide of Zn, Cd, In or tetravalent Sn in r²SCAN is often half the real one."], "caution": "The crystal's structure or ground state is in some doubt; see the notes after the results.", "structure": {"cell": {"a": 5.576, "b": 9.65, "c": 5.587, "beta": 109.62}, "sites": [["Mg", "4a", 0, 0.0844, 0], ["Zn", "4a", 0.0005, 0.2495, 0.5022], ["Zn", "4a", 0.0031, 0.4174, 0.0023], ["O", "4a", 0.3742, 0.0837, 0.1265], ["O", "4a", 0.377, 0.25, 0.6264], ["O", "4a", 0.3783, 0.4184, 0.1275]], "relaxed_in": "r²SCAN", "starting_structure": "a calculated one from the Alexandria database"}, "values": {"gap_slope_with_pressure_meV_per_GPa": 17.8, "gap_slope_with_log_volume_eV": -2.51, "least_direct_gap_slope_with_log_volume_eV": -2.51, "hydrostatic_bulk_modulus_GPa": 141}, "ground_state": {"method": "r²SCAN", "program": "dft", "energy_above_hull_meV_per_atom": 47, "band_gap_eV": 2.03, "magnetic_order": "none"}, "notes_on_the_results": {"notes": ["With 2% less and more volume (steps of 0.02 in ln V), and the shape and atoms relaxed, the pressure changes by +2.94 and −2.70 GPa, which is a bulk modulus of 141 GPa. Each 1% of volume changes a by 0.33%, b by 0.35% and c by 0.32%, and the angles too.", "The r²SCAN gap changes by +50 meV when squeezed and by −50 meV when stretched, so dE/d ln V is −2.51 eV and dE/dP is 17.8 meV per GPa.", "The gap stays direct, so the least direct gap has nearly the same slope.", "The remaining notes are on the crystal's structure and ground state.", "Learned potentials relaxed some other structures of this formula and put them higher, and DFT didn't calculate them, so one may still be lower."]}, "run_times": {"this_property": ["r²SCAN relaxation in a fixed cell, 7 runs (12 atoms, 256 k-points): from 14 s (2 steps) to 37 s (4 steps) on 16 vCPUs, summing to 2.5 min.", "r²SCAN single point with band energies, 3 runs (12 atoms, 4×4×4 k-mesh): from 17 s (bands at 75 k-points) to 18 s (bands at 80 k-points) on 4 vCPUs (AMD EPYC), summing to 53 s.", "Together these used 44 vCPU-minutes."]}}